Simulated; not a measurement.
{"formula": "SrMgZn2Al2", "space_group": "P-3m1", "property": "orbital make-up of the electronic states", "method": {"name": "r²SCAN, with Löwdin's projections of the states", "program": "our DFT code", "known_error": "In our tests on 61 crystals, our DFT code and VASP agreed within 0.05 eV on a centre and 1 point on a share nine times in ten, but another choice of orbitals often changes a share by 10 to 60% of itself, and typically moves a centre by 0.1 eV, or by 0.3 for an early metal's d and 0.7 for a metal's p."}, "notes": ["Our DFT code projects the states on free atoms' orbitals, made orthogonal by Löwdin's method, and our own script averages over energy, so counts and shares are approximate.", "A shell's centre is the mean energy of the middle 80% of its filled states, over all its element's atoms, and its marks are the means around their 10% and 90% points. Its count includes its share of the bonds, so a formally empty shell has one too.", "In our tests against measurement (in arXiv:1505.05245 and arXiv:2007.11150), r²SCAN put the d states of Zn and Cd 1.6 to 3.2 eV too high.", "Energies are from the Fermi level, and states are counted down to −17 eV. A shell may have gaps between its marks, so its centre is a mean and needn't be a level. Weight in a distant band can pull a mark far out, and the centre too.", "Densities of states are of both spins, and are converged to about 5%, except beside narrow peaks and in dips. Those at the Fermi level are averaged over about 0.1 eV, so beside a steep edge they take in its tail.", "The rest of the states lies in shells that aren't named, such as most elements' outer s, or in no orbital, as between the atoms. Most metals' empty p shells aren't projected on, so their neighbours' counts and shares take in part of that weight.", "The empty d shell of Sr is projected on for the shares, and not for the counts.", "The d shell of Sr is wide enough to take in part of the neighbours' states, so its weight at the Fermi level can be too high."], "structure": {"cell": {"a": 4.438, "c": 7.491}, "sites": [["Sr", "1a", 0, 0, 0], ["Mg", "1b", 0, 0, 0.5], ["Zn", "2d", "1/3", "2/3", 0.3029], ["Al", "2d", "1/3", "2/3", 0.697]], "relaxed_in": "r²SCAN", "starting_structure": "a calculated one from the Alexandria database"}, "values": {"filled_shells": {"Zn 3d": {"electrons_per_atom": 10.0, "centre_eV": -7.65, "lower_mark_eV": -7.8, "upper_mark_eV": -7.5}, "Al 3p": {"electrons_per_atom": 3.3, "centre_eV": -2.46, "lower_mark_eV": -6.3, "upper_mark_eV": -0.5}}, "states_at_the_fermi_level_per_eV_per_atom": 0.35, "mean_states_per_eV_per_atom_in_ranges_from_the_fermi_level": {"−1.5 to 0 eV": 0.39, "−0.3 to 0 eV": 0.37, "0 to 0.3 eV": 0.34, "0 to 1.5 eV": 0.36}, "shares_at_the_fermi_level_percent": {"Al 3p": 45, "Sr 4d": 29, "Zn 3d": 1, "the rest": 24}, "states_at_the_fermi_level_per_eV_per_atom_of_its_element": {"Sr 4d": 0.61, "Zn 3d": 0.011, "Al 3p": 0.47}}, "ground_state": {"method": "r²SCAN", "program": "our DFT code", "energy_above_hull_meV_per_atom": 62, "magnetic_order": "none"}, "notes_on_the_results": {"notes": ["Within 1.5 eV of the Fermi level the density of states, per eV and atom and averaged over about 0.1 eV, is highest (0.46) at −1.45 eV. Within 1.5 eV of the Fermi level it is lowest (0.29) at +1.10 eV."]}, "run_times": {"this_property": ["Our DFT code, r²SCAN single point with density of states, 2 runs (6 atoms, 405 k-points, 2,601-point k-mesh for the density of states): 11 s each on 16 vCPUs (AMD EPYC).", "Of these, the runs added for the analysis of the shells (methods run: r²SCAN) used 2.9 vCPU-minutes.", "Of these, the runs added for the analysis of the Fermi level (methods run: r²SCAN) used 2.9 vCPU-minutes.", "A calculation may also rest on runs that weren't added for it."]}}